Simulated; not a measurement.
{"formula": "ZnMn2GaO6", "space_group": "P1", "property": "Bader charges", "method": {"name": "r²SCAN+U (U = 1.7 eV on Mn), with Bader's analysis of the density", "program": "our DFT code", "known_error": "In our tests on over 100 crystals, our DFT code's and VASP's mean charges of an element differed by 0.01 e in the median, and by about 0.3 e at most, in perchlorates, where our DFT code's match a calculation with all the electrons."}, "notes": ["Sites are numbered by element in the order of the structure's list, and are given only where an element's atoms differ by 0.05 e or more.", "A Bader charge is not an oxidation state: in a salt it's usually smaller, and in an alloy it also counts how the atoms share the space.", "Our own script averages the atoms' charges, and gives any maximum of the density on a bond between two like atoms of a non-metal or metalloid to those atoms.", "The remaining notes are on the crystal's structure and ground state.", "In our tests on oxides, the gap in r²SCAN with a U missed measured ones by 0.5 eV on average, and was about as often too wide as too narrow.", "r²SCAN+U can choose the wrong magnetic order, or give one to a crystal that really has none."], "structure": {"cell": {"a": 4.926, "b": 5.023, "c": 5.25, "alpha": 116.25, "beta": 89.98, "gamma": 118.61}, "sites": [["Zn", "1a", 0, 0, 0], ["Mn", "1a", 0.2701, 0.5363, 0.8354], ["Mn", "1a", 0.7782, 0.5542, 0.3584], ["Ga", "1a", 0.4775, 0.9546, 0.4499], ["O", "1a", 0.0602, 0.7175, 0.1374], ["O", "1a", 0.1692, 0.7248, 0.6263], ["O", "1a", 0.4066, 0.4644, 0.1389], ["O", "1a", 0.5422, 0.4151, 0.6179], ["O", "1a", 0.6732, 0.0879, 0.1572], ["O", "1a", 0.8593, 0.0189, 0.6206]], "relaxed_in": "r²SCAN+U (U = 1.7 eV on Mn)", "starting_structure": "a calculated one from the Alexandria database"}, "values": {"mean_charges_e": {"Zn": 1.37, "Mn": 1.94, "Ga": 1.99, "O": -1.21}, "charges_of_unlike_sites_e": {"Mn1": 1.87, "Mn2": 2.01}, "mean_basin_volumes_Å3": {"Zn": 9.0, "Mn": 7.3, "Ga": 7.1, "O": 11.3}}, "ground_state": {"method": "r²SCAN+U", "program": "our DFT code", "energy_above_hull_meV_per_atom": 56, "magnetic_order": "ferromagnetic"}, "notes_on_the_results": {"notes": ["The remaining notes are on the crystal's structure and ground state.", "The gap depends on the magnetic order: on the k-points of the final runs in r²SCAN+U, an order with opposed spins at +9.2 meV per Mn has a gap about 0.5 eV wider than the given order's."]}, "run_times": {"this_property": ["Our DFT code, r²SCAN+U single point with Bader charges (10 atoms, 384 k-points, spin-polarised): 53 s on 16 vCPUs (AMD EPYC)."]}}